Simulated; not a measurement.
{"formula": "Mg3Se2S", "space_group": "Cc", "property": "Seebeck coefficient against doping and temperature", "of": {"carriers": "holes"}, "method": {"name": "Boltzmann equation at a constant relaxation time, on HSE06's bands with spin–orbit coupling, as our own script fitted them to its levels and r²SCAN's", "program": "The DFT code and BoltzTraP2 26.3.1"}, "notes": ["BoltzTraP2 interpolated the bands from 190 k-points that symmetry leaves distinct, and misses further points near the edges by about 1 meV.", "Each mass is that of one parabolic band with as many holes and the same conductivity or Seebeck coefficient.", "The values without an axis are for grains of all orientations side by side. In so low a symmetry the axes are the conductivity's principal ones, which are found anew at each doping and temperature.", "While one sign of carrier conducts, the coefficient depends on how the relaxation time changes with energy, and not on its length. The second set of values has scattering in proportion to the density of states, which in doped crystals missed measurements by more, nearly always falling short, and sometimes had the wrong sign.", "Doping only moves the Fermi level in the static crystal's bands, which is crude at 10²¹ per cm³. Phonon drag and polarons are left out, and whether the crystal can be so doped or so heated isn't calculated.", "The remaining notes are on the crystal's structure and ground state.", "The gap in r²SCAN+rVV10 is typically 20 to 30% too narrow, by our tests."], "caution": "Some of these results are doubtful; see the notes after them.", "structure": {"cell": {"a": 7.143, "b": 12.379, "c": 7.138, "beta": 109.4}, "sites": [["Mg", "4a", 0, 0.0774, 0], ["Mg", "4a", 0.0032, 0.2436, 0.5133], ["Mg", "4a", 0.0176, 0.4162, 0.0138], ["Se", "4a", 0.3811, 0.0839, 0.1337], ["Se", "4a", 0.3824, 0.2525, 0.6336], ["S", "4a", 0.3818, 0.4186, 0.1342]], "relaxed_in": "r²SCAN+rVV10", "starting_structure": "a calculated one from the Alexandria database"}, "values": {"net_doping_per_cm3": [1e+18, 1e+19, 1e+20, 1e+21], "seebeck_coefficient_microvolt_per_K": {"300 K": [611, 415, 235, 93], "600 K": [723, 525, 329, 148], "900 K": [771, 572, 375, 183]}, "seebeck_coefficient_with_scattering_by_density_of_states_microvolt_per_K": {"300 K": [491, 297, 133, 44], "600 K": [631, 433, 243, 94], "900 K": [701, 503, 308, 133]}, "seebeck_coefficient_by_axis_microvolt_per_K": {"best conducting": {"300 K": [594, 398, 220, 88], "600 K": [712, 514, 320, 143], "900 K": [762, 564, 366, 176]}, "second": {"300 K": [635, 439, 256, 105], "600 K": [740, 542, 346, 156], "900 K": [782, 583, 385, 190]}, "third": {"300 K": [632, 434, 246, 89], "600 K": [725, 527, 330, 145], "900 K": [775, 576, 379, 189]}}, "conductivity_over_relaxation_time_1e18_per_ohm_m_s": {"300 K": [0.017, 0.17, 1.6, 14], "600 K": [0.013, 0.13, 1.3, 12], "900 K": [0.011, 0.11, 1.1, 9.9]}, "conductivity_over_relaxation_time_by_axis_1e18_per_ohm_m_s": {"best conducting": {"300 K": [0.029, 0.29, 2.6, 20], "600 K": [0.02, 0.2, 2.0, 16], "900 K": [0.016, 0.16, 1.6, 14]}, "second": {"300 K": [0.012, 0.12, 1.2, 12], "600 K": [0.012, 0.12, 1.1, 11], "900 K": [0.01, 0.1, 1.0, 9.3]}, "third": {"300 K": [0.01, 0.1, 1.0, 9.2], "600 K": [0.0088, 0.088, 0.87, 7.6], "900 K": [0.0073, 0.073, 0.72, 6.5]}}, "fermi_level_below_the_valence_band_top_eV": {"300 K": [-0.11, -0.05, 0.02, 0.12], "600 K": [-0.29, -0.18, -0.05, 0.09], "900 K": [-0.51, -0.33, -0.15, 0.05]}, "conductivity_mass_in_electron_masses": {"300 K": [1.6, 1.6, 1.7, 2.1], "600 K": [2.1, 2.1, 2.1, 2.4], "900 K": [2.6, 2.6, 2.6, 2.9]}, "seebeck_mass_in_electron_masses": {"300 K": [2.5, 2.5, 2.8, 3.3], "600 K": [3.0, 3.0, 3.0, 3.0], "900 K": [2.9, 2.9, 2.9, 2.8]}, "highest_power_factor_over_relaxation_time_1e10_W_per_m_K2_s": {"300 K": 13, "600 K": 26, "900 K": 33}, "doping_at_that_power_factor_per_cm3": {"300 K": 6e+20, "600 K": 8e+20, "900 K": 1e+21}, "seebeck_coefficient_at_that_power_factor_microvolt_per_K": {"300 K": 126, "600 K": 168, "900 K": 183}, "gap_of_these_bands_eV": 3.75}, "ground_state": {"method": "r²SCAN+rVV10", "program": "dft", "energy_above_hull_meV_per_atom": 39, "magnetic_order": "none"}, "notes_on_the_results": {"notes": ["The bands are r²SCAN's, corrected by a fit to HSE06's own levels at 38 k-points. Near the edges the fit misses a point that is left out of it by about 1 meV, on average.", "The bands have a gap of 3.75 eV, against a gap of 3.45 eV in r²SCAN with spin–orbit coupling.", "Within 0.3 eV of their top, the valence bands have maxima at Γ (one valley), at Γ (one valley, 0.05 eV lower), at the zone-boundary point k = (0, 1, 0) (one valley, 0.25 eV lower) and at the zone-boundary point k = (0, 0, 0.5) (one valley, 0.30 eV lower). Here k is in the reciprocal axes of the conventional cell. Valleys with a barrier of under 15 meV between them count as one.", "The highest power factor is sought among the dopings of 10¹⁷ to 10²¹ per cm³ that give the coefficient the carriers' own sign, and leave the Fermi level within 0.5 eV of the gap. At 900 K it is still rising at one of those limits."], "on_the_method": {"known_error": "In our only tests with gaps over 1 eV in r²SCAN, on three oxides and TiCoSb, whose gaps reach 2.2 eV, it fell short of all 14 measured coefficients, typically by a third."}}, "run_times": {"this_property": ["r²SCAN single point (12 atoms, 36 k-points): 11 s on 4 vCPUs (Intel Xeon Platinum 8488C).", "r²SCAN single point (12 atoms, 135 k-points): 3 s on one H100 GPU.", "r²SCAN single point with band energies, 2 runs (12 atoms, 36 k-points): 11 s (bands at 13 k-points) and 34 s (bands at 78 k-points) on 4 vCPUs.", "r²SCAN+SOC single point with band energies, 6 runs (12 atoms, 36 k-points): from 19 s (bands at 8 k-points) to 50 s (bands at 68 k-points) on 16 vCPUs (AMD EPYC), summing to 3.4 min.", "Gaussian-process model of a hybrid's correction to the bands, 3 runs: 1 to 2 s each on 4 vCPUs (Intel Xeon), summing to 5 s.", "HSE06+SOC single point with band energies, 2 runs (12 atoms, 18 k-points, light settings): 5.0 min (bands at 12 k-points) and 6.6 min (bands at 18 k-points) on 16 vCPUs (AMD EPYC).", "BoltzTraP2, band interpolation and Boltzmann transport (12 atoms, 20 bands, 190 irreducible k-points): 7 s on 4 vCPUs (Intel Xeon).", "BoltzTraP2, band interpolation and search for valleys (12 atoms, 20 bands, 190 irreducible k-points): 3 s on 4 vCPUs (Intel Xeon).", "Together these used 4.1 vCPU-hours and 3 s of an H100."]}}